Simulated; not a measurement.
{"formula": "C7H6ClN5", "space_group": "P2_1/c", "property": "spin–orbit splittings at the band edges", "method": {"name": "r²SCAN with spin–orbit coupling", "program": "dft", "known_error": "In our tests on 11 semiconductors with no atom heavier than tellurium, r²SCAN's split-off energies were typically 5% under the measured ones (in Carrier and Wei, arXiv:cond-mat/0403409), while its gaps are usually too narrow, and its spin splittings have had only one test against measurement (Sakano et al., arXiv:1205.3005)."}, "notes": ["The bands, and so the gap, were made self-consistent with spin–orbit coupling, with no atom moved.", "The crystal has an inversion, which with time reversal keeps every level twofold, so no band's spins are split.", "Coordinates of k are in the reciprocal axes of the conventional cell.", "The remaining notes are on the crystal's structure and ground state.", "In a crystal of molecules, the gap in r²SCAN+rVV10 was typically 35 to 45% narrower than by G₀W₀ in our tests."], "values": {"r²SCAN_gap_without_the_coupling_eV": 3.79, "r²SCAN_gap_with_the_coupling_eV": 3.79, "valence_top_at": "near k = (0, 0.42, 0)", "conduction_bottom_at": "near k = (0.5, 0, −0.08)", "valence_spin_splitting_meV": 0, "valence_spin_splitting_coefficient_α_eV_Å": 0, "conduction_spin_splitting_meV": 0, "conduction_spin_splitting_coefficient_α_eV_Å": 0}, "structure": {"cell": {"a": 10.248, "b": 7.495, "c": 11.47, "beta": 113.03}, "sites": [["C", "4e", 0.1052, 0.0257, 0.2134], ["C", "4e", 0.1396, 0.1168, 0.1238], ["C", "4e", 0.1733, 0.634, 0.7625], ["C", "4e", 0.2429, 0.0495, 0.0848], ["C", "4e", 0.2718, 0.7051, 0.72], ["C", "4e", 0.3064, 0.6138, 0.6311], ["C", "4e", 0.3633, 0.2063, 0.5118], ["H", "4e", 0.0261, 0.0799, 0.2444], ["H", "4e", 0.1493, 0.7032, 0.8346], ["H", "4e", 0.3223, 0.6691, 0.2575], ["H", "4e", 0.3835, 0.6663, 0.5971], ["H", "4e", 0.3721, 0.1146, 0.6827], ["H", "4e", 0.4643, -0.0088, 0.6088], ["N", "4e", 0.2829, 0.0558, 0.8913], ["N", "4e", 0.2855, 0.1417, -0.0025], ["N", "4e", 0.3532, 0.1541, 0.8455], ["N", "4e", 0.3908, 0.0863, 0.6036], ["N", "4e", 0.4053, 0.1982, 0.4153], ["Cl", "4e", 0.0538, 0.1867, 0.5597]], "relaxed_in": "r²SCAN+rVV10", "starting_structure": "a measured one from the Crystallography Open Database"}, "ground_state": {"method": "r²SCAN+rVV10", "program": "dft", "energy_above_hull_meV_per_atom": 329, "magnetic_order": "none"}, "notes_on_the_results": {"notes": ["Without the coupling, neither edge is a threefold level that lies clear of the other bands, so no split-off energy is given.", "The remaining notes are on the crystal's structure and ground state.", "Its volume ends 10% smaller than in the measured structure from which it began. The calculation leaves out thermal and zero-point expansion."]}, "run_times": {"this_property": ["r²SCAN single point, 2 runs (76 atoms): 9 s (18 k-points) and 34 s (48 k-points) on 16 vCPUs (Intel Xeon).", "r²SCAN single point with band energies, 3 runs (76 atoms, 18 k-points): from 20 s (bands at 23 k-points) to 74 s (bands at 60 k-points) on 16 vCPUs (Intel Xeon), summing to 2.0 min.", "r²SCAN+SOC single point with band energies (76 atoms, 18 k-points, with a search for the band edges over many further k-points): 26 s on 16 vCPUs (AMD EPYC).", "Together these used 50 vCPU-minutes."]}}